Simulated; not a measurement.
{"formula": "Sr3Pd4Sn2As2", "space_group": "P-3m1", "property": "Bader charges", "method": {"name": "r²SCAN, with Bader's analysis of the density", "program": "our DFT code", "known_error": "In our tests on over 100 crystals, our DFT code's and VASP's mean charges of an element differed by 0.01 e in the median, and by about 0.3 e at most, in perchlorates, where our DFT code's match a calculation with all the electrons."}, "notes": ["Sites are numbered by element in the order of the structure's list, and are given only where an element's atoms differ by 0.05 e or more.", "A Bader charge is not an oxidation state: in a salt it's usually smaller, and in an alloy it also counts how the atoms share the space.", "Our own script averages the atoms' charges, and gives any maximum of the density on a bond between two like atoms of a non-metal or metalloid to those atoms.", "Electrons between the atoms, as in an electride, count as an atom's unless the density has a maximum there.", "The values leave out spin–orbit coupling."], "structure": {"cell": {"a": 4.437, "c": 15.744}, "sites": [["Sr", "1a", 0, 0, 0], ["Sr", "2c", 0, 0, 0.2633], ["Pd", "2d", "1/3", "2/3", 0.1335], ["Pd", "2d", "1/3", "2/3", 0.6015], ["Sn", "2d", "1/3", "2/3", 0.4322], ["As", "2d", "1/3", "2/3", 0.8599]], "relaxed_in": "r²SCAN", "starting_structure": "a calculated one from the Alexandria database"}, "values": {"mean_charges_e": {"Sr": 1.43, "Pd": -0.79, "Sn": 0.38, "As": -0.94}, "charges_of_unlike_sites_e": {"Pd1": -0.63, "Pd2": -0.96}, "mean_basin_volumes_Å3": {"Sr": 19.3, "Pd": 25.9, "Sn": 25.2, "As": 28.2}}, "ground_state": {"method": "r²SCAN", "program": "our DFT code", "energy_above_hull_meV_per_atom": 95, "magnetic_order": "none"}, "run_times": {"this_property": ["Our DFT code, r²SCAN single point with Bader charges (11 atoms, 450 k-points): 52 s on 4 vCPUs (Intel Xeon)."]}}